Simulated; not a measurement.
{"formula": "CaCrF4", "space_group": "I4/mcm", "property": "orbital make-up of the electronic states", "method": {"name": "r²SCAN+U (U = 1 eV on Cr), with Löwdin's projections of the states", "program": "our DFT code", "known_error": "In our tests on eleven compounds of Cr to Ni, VASP's U, which acts on other orbitals than our DFT code's, gave the d states 1 to 9 points more of the valence edge, in one made the lowest empty state another band's, and moved the d states' centre up by up to 0.4 eV and the anion's p down by up to 0.6 in the five where those were compared, while another choice of orbitals often changes a share by 10 to 60% of itself."}, "notes": ["Our DFT code projects the states on free atoms' orbitals, made orthogonal by Löwdin's method, and our own script averages over energy, so counts and shares are approximate.", "A shell's centre is the mean energy of the middle 80% of its filled states, over all its element's atoms, and its marks are the means around their 10% and 90% points. Its count includes its share of the bonds, so a formally empty shell has one too.", "What a shell has below the lowest energy that is counted, as in the 2s bands of N, O and F, is left out, so its count can be short.", "Energies are from the valence-band top, and states are counted down to −12 eV. A shell may have gaps between its marks, so its centre is a mean and needn't be a level. Weight in a distant band can pull a mark far out, and the centre too.", "The U lowers the filled states of the shell that it acts on and raises the empty ones, so these figures depend on its size.", "The shares of the highest filled and the lowest empty state are means over any states that are degenerate with them. Those within 0.3 eV can differ, since a flatter band nearby can outweigh that state.", "The rest of the states lies in shells that aren't named, such as most elements' outer s, or in no orbital, as between the atoms. Most metals' empty p shells aren't projected on, so their neighbours' counts and shares take in part of that weight.", "The empty d shell of Ca is projected on for the shares, and not for the counts.", "The d shell of Ca is wide enough to take in part of the neighbours' states, so its weight in the filled states can be too high.", "The remaining notes are on the crystal's structure and ground state.", "In our tests on five chlorides and bromides, the gap in r²SCAN with a U was up to 1.5 eV too narrow. We have tested no fluoride, whose gap may be several eV too narrow.", "r²SCAN+U can choose the wrong magnetic order, or give one to a crystal that really has none."], "caution": "The crystal's structure or ground state is in some doubt; see the notes after the results.", "structure": {"cell": {"a": 5.421, "c": 10.592}, "sites": [["Ca", "4a", 0, 0, 0.25], ["Cr", "4d", 0, 0.5, 0], ["F", "16l", 0.185, 0.685, 0.13]], "relaxed_in": "r²SCAN+U (U = 1 eV on Cr)", "starting_structure": "a calculated one from the Alexandria database"}, "values": {"filled_shells": {"Cr 3d": {"electrons_per_atom": 4.3, "centre_eV": -1.18, "lower_mark_eV": -5.9, "upper_mark_eV": -0.1}, "F 2p": {"electrons_per_atom": 5.7, "centre_eV": -5.39, "lower_mark_eV": -6.5, "upper_mark_eV": -4.4}}, "shares_within_0.3_eV_of_the_valence_band_top_percent": {"Cr 3d": 82, "F 2p": 10, "the rest": 8}, "shares_within_0.3_eV_of_the_conduction_band_bottom_percent": {"Cr 3d": 79, "F 2p": 13, "Ca 3d": 2, "the rest": 6}, "shares_of_the_highest_filled_state_percent": {"Cr 3d": 81, "F 2p": 12, "the rest": 7}, "shares_of_the_lowest_empty_state_percent": {"Cr 3d": 79, "F 2p": 10, "Ca 3d": 5, "the rest": 7}, "other_spins_edge_below_the_valence_band_top_eV": 4.12, "other_spins_edge_above_the_conduction_band_bottom_eV": 0.22, "top_and_bottom_have_opposite_spins": false}, "ground_state": {"method": "r²SCAN+U", "program": "our DFT code", "energy_above_hull_meV_per_atom": 0, "magnetic_order": "ferromagnetic", "kind_of_order_is_decided_in_this_method": false}, "notes_on_the_results": {"notes": ["The remaining notes are on the crystal's structure and ground state.", "The lowest calculated mixture of competing phases rests on the fitted energy of Cr, with which that metal's compounds are usually off by 0.1 eV for each of its atoms, and seldom by over 0.3. Alloys and other metal-rich compounds of Cr are left out in r²SCAN+U, and one of them might lower the mixture.", "The magnetic order is undecided, since the lowest states are too close to rank with confidence.", "The gap depends on the order: in r²SCAN+U and on the same k-points, another state, with opposed spins and no net moment, has a gap that is 0.17 eV wider.", "The electrons with a U may settle in several states, and this is the lowest that a search found in this cell."]}, "run_times": {"this_property": ["Our DFT code, r²SCAN+U single point with density of states, 2 runs (12 atoms, 5×5×5 k-mesh, 12×12×12 k-mesh for the density of states, spin-polarised): 21 s each on 16 vCPUs (AMD EPYC).", "Of these, the runs added for the analysis of the shells (methods run: r²SCAN+U) used 5.6 vCPU-minutes.", "Of these, the runs added for the analysis of the band edges (methods run: r²SCAN+U) used 5.6 vCPU-minutes.", "A calculation may also rest on runs that weren't added for it."]}}